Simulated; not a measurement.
{"step": "Ti(CH3)Cl* → TiCl* + CH3*", "face": "TiN(100)", "about": "Part of a network of reactions for the thermal atomic layer deposition of TiN on itself. The slab was cut from the crystal at rev-vdW-DF2's lattice (a = 4.230 Å), and is 6.4 Å thick, with its lowest 50% of atoms held and N and Ti outermost. In rev-vdW-DF2 it had the lowest surface energy of 6 endings with the film's own formula, of 6 low-index faces that aren't polar, each in its smallest cell. In rev-vdW-DF2's tests of this slab with Cl, CO and an adatom, a finer k-mesh than the energies' moved an energy of adsorption by up to 0.03 eV (1.4%), a wider cell (where the site was the same) by 0.010 eV (0.5%), and more held layers by 0.12 eV (6.2%), where the percentages are of those energies' mean size. Its low work function can bring the program's warning of density in the vacuum, but 7.5 Å more vacuum moved the energies of NH₃, NH₂ and Br by under 0.001 eV (0.1% of their binding). Vibrations are taken on a rigid slab, so by the reduced mass the stretch of a bond to one of its N, other than H's, can be a quarter or more too low.", "method": "Plane-wave PAW DFT in our DFT code. rev-vdW-DF2 made the structures and vibrations, from starts that learned potentials proposed, and r²SCAN+rVV10, optB88-vdW and RPBE are single points on those structures. optB88-vdW is close kin to rev-vdW-DF2, so their agreement shows little, and RPBE has no dispersion, so it binds large fragments too weakly. A star marks what is adsorbed. Each fragment is alone in its cell on a clean face, where a film that grows is crowded and rough. Energies are electronic, with no zero-point energy unless they say so. The slab is Ti48N48, with its lowest 48 atoms held, in a cell of 1.07 nm² by 22.5 Å, with a dipole correction. Its k-mesh is 2×2 shifted for structures and 3×3 for energies, which are extrapolated from a Gaussian smearing of 0.2 eV. Each energy had a search for lower electronic states. rev-vdW-DF2's also tested for a magnet, and the other methods have spin only where it found one. Wavenumbers are with the slab held still, so by the reduced mass the stretch of a bond to one of its atoms is too low, by up to about half where that atom is much the lighter. Reactants and products are each at their lowest found, and apart, from runs that aren't among those timed here. Atoms count as bonded within 1.22 times the sum of their covalent radii plus 0.1 Å, and hollows of different stacking aren't told apart.", "search": "The learned potential PET-MAD began 18 scans and 40 guesses with the bonds half made, and refined the lowest, which it also tried at 24 other places. Another learned potential climbed from 32 copies of the lowest tops. DFT tried 4 of the lowest paths, and a lower one may exist. Moves between sites and conformers are taken to be faster than the step. One calculator jumped between all these structures, which is the likely cause of any warning on its trajectory's energy.", "known_errors": ["Against 15 barriers of small molecules on Ru, Rh, Ir and NiAl, derived from measurements (three are those of functionals that match molecular beams, one of them RPBE), the mean absolute error was 0.41 eV (46% of the mean size) in rev-vdW-DF2, 0.50 (55%) in r²SCAN+rVV10, 0.35 (39%) in optB88-vdW and 0.16 (18%) in RPBE. On average rev-vdW-DF2 put the 7 from the gas 0.56 eV (77%) too low, the 5 splittings on the surface 0.29 eV (31%) too low and the 3 recombinations 0.28 eV (22%) too high. In rev-vdW-DF2, 29 differences between them of over 0.2 eV (0.87 on average) were 58% off, and 86% had the right sign. So rev-vdW-DF2 missed our pass mark (0.2 eV and 25%, with differences under 50% off and 85% right in sign). RPBE met it. Trends between faces are barely tested. No measured case had a halogen, a precursor or a large ligand, or was on Mo or a silicide.", "In all 26 whole reactions that were checked against tabulated enthalpies (of metal halides, carbonyls and RuO₄), all four methods put the way from the gaseous precursor to the film too far uphill, by a mean 1.6 to 1.9 eV a molecule (47% to 57% of the mean size). Their spread doesn't show this error, and how it's shared among the steps is unknown.", "A random 162 steps were searched again on PET-MAD alone, about three times as hard and from another seed. In rev-vdW-DF2 its top was over 0.1 eV lower (about 14% of a typical barrier) in 24, and that much higher in 11. Only 10 of the lower ones were converged saddles that lead to the products, and those were at most 0.5 eV lower.", "As a test of the program alone, VASP made r²SCAN+rVV10 single points on the same structures for 1099 steps of smaller fragments without spin. Its barriers differed from our DFT code's by a mean 0.004 eV (0.6% of their mean size), and by at most 0.03."], "outcome": "The top is a saddle that was converged on DFT's forces, with a negative curvature along its mode. DFT relaxations from its two sides gave the structures before and after it. Those could stop at 0.05 eV/Å, so either may be a shelf and no true minimum.", "top_above_the_reactants_eV": {"rev-vdW-DF2": 1.66, "r²SCAN+rVV10": 1.65, "optB88-vdW": 1.59, "RPBE": 1.52, "range": "0.14 eV, 9% of their mean size (0.07 eV without RPBE)"}, "reaction_energy_eV": {"rev-vdW-DF2": 1.48, "r²SCAN+rVV10": 1.34, "optB88-vdW": 1.4, "RPBE": 1.26, "range": "0.22 eV, 16% of their mean size (0.14 eV without RPBE)", "signs": "agree"}, "rates": {"about": "By transition-state theory, at kT/h over the highest in free energy of the top and the two sides, with no tunnelling, diffusion or count of equivalent paths. Where two fragments meet, a constant is per site, and is to be multiplied by both coverages. The adsorbate's atoms vibrate harmonically on a rigid slab, with imaginary modes and those under 50 cm⁻¹ raised to that, which understates the entropy of what is loosely bound.", "°C": [200, 300, 400], "forward": {"rev-vdW-DF2_zero_point_change_to_the_top_eV": -0.01, "rev-vdW-DF2_prefactor_over_the_top_at_300_°C_per_s": "1.6e+13", "log10_rate_constant_per_s": {"rev-vdW-DF2": [-4.4, -1.3, 0.9], "r²SCAN+rVV10": [-4.3, -1.2, 1.0], "optB88-vdW": [-3.7, -0.7, 1.4], "RPBE": [-3.0, -0.1, 1.9], "range": [1.4, 1.2, 1.0], "range_without_RPBE": [0.7, 0.6, 0.5]}}, "backward": {"rev-vdW-DF2_zero_point_change_to_the_top_eV": 0.0, "rev-vdW-DF2_prefactor_over_the_top_at_300_°C_per_s": "1.2e+12", "log10_rate_constant_per_s": {"rev-vdW-DF2": [10.2, 10.6, 10.8], "r²SCAN+rVV10": [8.9, 9.4, 9.8], "optB88-vdW": [10.1, 10.5, 10.7], "RPBE": [9.3, 9.8, 10.1], "range": [1.3, 1.2, 1.0], "range_without_RPBE": [1.3, 1.2, 1.0]}}}, "in_rev-vdW-DF2": {"apart": {"Ti(CH3)Cl*": "Ti to 1 N and 4 Ti; C to 1 Ti; Cl to 1 Ti", "TiCl*": "Ti to 1 N and 4 Ti; Cl to 1 Ti", "CH3*": "C to 1 Ti"}, "along_the_path": {"before": {"eV_against_the_top_on_the_structures_mesh": -1.67, "parting_Ti1–C2_Å": 2.08, "bonded": "Ti to 1 N and 4 Ti; C to 1 Ti; Cl to 1 Ti"}, "top": {"eV_against_the_top_on_the_structures_mesh": 0.0, "parting_Ti1–C2_Å": 4.05, "bonded": "Ti to 1 N and 4 Ti; C to 1 Ti; Cl to 1 Ti"}, "after": {"eV_against_the_top_on_the_structures_mesh": -0.13, "parting_Ti1–C2_Å": 4.82, "bonded": "Ti to 1 N and 4 Ti; C to 1 Ti; Cl to 1 Ti"}}, "at_the_top": {"bonds_to_the_slab_Å": {"Ti1–N(s)": [1.89], "Ti1–Ti(s)": [2.55, 2.73, 3.19, 3.41], "C2–Ti(s)": [2.18], "Cl6–Ti(s)": [2.71]}, "own_bonds_Å": {"C2–H3": 1.1, "C2–H4": 1.1, "C2–H5": 1.1, "Ti1–Cl6": 2.35}, "bader_charge_e": -0.24, "bader_charges_e": {"Ti1": 1.0, "C2": -0.41, "H3": -0.03, "H4": -0.06, "H5": -0.05, "Cl6": -0.7}, "work_function_eV": {"clean": 3.17, "with_it": 3.86}, "d_band_centre_of_the_bonded_atoms_when_clean_eV": 0.79, "moment_of_the_cell_μB": 0.62, "largest_move_of_a_slab_atom_Å": 0.28, "wavenumbers_cm-1": "41i 8i 71 120 125 130 171 299 332 403 517 528 1090 1381 1387 2890 2963 2972", "structure_Å": "Ti1 0.00 0.00 1.76; C2 3.17 2.46 2.31; H3 3.98 3.07 2.74; H4 2.22 2.89 2.67; H5 3.26 1.44 2.70; Cl6 -0.23 -2.17 2.63; Ti(s) -2.69 -0.92 -0.12; Ti(s) -1.05 1.68 -0.12; Ti(s) 1.69 -0.12 -0.14; Ti(s) -0.12 -2.63 -0.05; N(s) -0.52 -0.46 0.00; Ti(s) 3.20 2.43 0.13"}}, "run_times": ["a search for a fragment's poses with the learned potential PET-MAD (102 atoms): 513 s on 16 vCPUs (AMD EPYC).", "a search for a step's saddles with the learned potential PET-MAD (102 atoms): 1,457 s on 16 vCPUs (Intel Xeon).", "rev-vdW-DF2 search for a saddle and its ends in our DFT code, with the learned potential PET-MAD choosing the steps, 2 runs (102 atoms): 1,051 to 1,968 s each on 16 vCPUs (AMD EPYC, Intel Xeon).", "rev-vdW-DF2 relaxation of a slab in our DFT code (96 atoms): 72 s on 16 vCPUs (Intel Xeon).", "rev-vdW-DF2 single point on a slab in our DFT code, with a search for lower electronic states, 2 runs (96 atoms): 50 to 317 s each on 16 vCPUs (AMD EPYC, Intel Xeon).", "r²SCAN+rVV10 single point on a slab in our DFT code, with a search for lower electronic states (96 atoms): 131 s on 16 vCPUs (AMD EPYC).", "optB88-vdW single point on a slab in our DFT code, with a search for lower electronic states (96 atoms): 105 s on 16 vCPUs (Intel Xeon).", "RPBE single point on a slab in our DFT code, with a search for lower electronic states (96 atoms): 47 s on 16 vCPUs (Intel Xeon).", "searches for saddles and their ends with a learned potential, and not DFT (102 atoms): 23 s on one shared H100.", "rev-vdW-DF2 single point on a slab in our DFT code, with a search for lower electronic states (102 atoms): 485 s on 32 vCPUs (Intel Xeon).", "r²SCAN+rVV10 single point on a slab in our DFT code, with a search for lower electronic states (102 atoms): 742 s on 32 vCPUs (Intel Xeon).", "optB88-vdW single point on a slab in our DFT code, with a search for lower electronic states (102 atoms): 253 s on 32 vCPUs (Intel Xeon).", "RPBE single point on a slab in our DFT code, with a search for lower electronic states (102 atoms): 245 s on 32 vCPUs (Intel Xeon).", "rev-vdW-DF2 force constants of an adsorbate by finite differences in our DFT code (102 atoms): 1,146 s on 16 vCPUs (AMD EPYC)."]}